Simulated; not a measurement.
{"formula": "InGa3N4", "space_group": "P3m1", "property": "point defect", "of": {"defect": "Ho on In's site"}, "method": {"name": "HSE06 supercell at one k-point, with the atoms held where r²SCAN left them after a search in PBEsol, and corrected for its size, with the 4f electrons of Ho held in the core, as many as Ho³⁺ has", "program": "VASP 6.6.1, with our DFT code for the band gap and the permittivities, and pydefect 0.10.1 for the correction", "known_error": "This sort of defect wasn't checked systematically, but donors' levels deeper than 0.1 eV were 0.3 eV from measured ones on average, and anion vacancies' 0.5 eV; any level at which the 4f shell of Ho gains or loses an electron is missing, and so is any charge that needs one."}, "notes": ["Charges from +2 to −2 were calculated, in a supercell of 72 atoms whose images lie 9.8 Å apart. There, at one mean-value k-point, away from Γ, VASP relaxed 17 defect structures with PBEsol, and then, with r²SCAN, the best at each charge that the defect held. A relaxation stops, often at its first step in the second functional, once it is predicted to gain under 4 meV more in the first or 8 meV in the second, and that gain is counted. One that runs out of steps may have up to 50 meV left. The size correction (after Kumagai and Oba) uses a static permittivity of 10.8 to 11.2 by axis.", "VASP then ran HSE06 on one of the defect's structures and on the perfect cell, with the atoms held. Those are the states that were stable in r²SCAN or might become so, and the hybrid hasn't tested any other charge. The valence-band top is the perfect cell's highest level, moved by r²SCAN's step from its k-point to the true top, and the gap of 1.9 eV is HSE06's by our DFT code.", "The 4f electrons of Ho are held in the core, so any band edge, level or trapping that they would bring is left out.", "An electron that might trap itself beside it wasn't sought. Only the nearest neighbours are listed, so longer bonds may be left out."], "values": {"host_band_gap_eV": 1.86, "stable_charges": [0], "transition_levels": []}, "structure": {"cell": {"a": 3.267, "c": 10.718}, "sites": [["In", "1a", 0, 0, 0], ["Ga", "1a", 0, 0, 0.4997], ["Ga", "1b", "1/3", "2/3", 0.2605], ["Ga", "1b", "1/3", "2/3", 0.7387], ["N", "1a", 0, 0, 0.2031], ["N", "1a", 0, 0, 0.6814], ["N", "1b", "1/3", "2/3", 0.4422], ["N", "1b", "1/3", "2/3", 0.9181]], "relaxed_in": "r²SCAN", "starting_structure": "a calculated one from the Alexandria database"}, "ground_state": {"method": "r²SCAN", "program": "our DFT code", "energy_above_hull_meV_per_atom": 64, "magnetic_order": "none"}, "notes_on_the_results": {"notes": ["The defect is neutral at every Fermi level, with no level found in the gap. No positive state was found to be stable in the gap. No negative state was found to be stable in the gap.", "Counting from the valence-band top, the study from r²SCAN's energies, in the same gap, has no level in the gap.", "At a charge of 0, it has 4 N at 2.14 to 2.27 Å, where In had 4 N at 2.08 to 2.18 Å.", "The remaining notes are on the crystal's structure and ground state.", "At its size, the gap in r²SCAN is typically 20 to 40% too narrow, by our tests, and can be under half the real one."]}, "run_times": {"this_property": ["Our DFT code, r²SCAN single point (8 atoms, 144 k-points): 4 s on 4 vCPUs (AMD EPYC).", "Our DFT code, HSE06 single point (8 atoms, 192 k-points): 21 s on 16 vCPUs (AMD EPYC).", "Our DFT code, r²SCAN single point with band energies (8 atoms, 225 k-points, bands at 4 k-points): 5 s on 4 vCPUs (AMD EPYC).", "Our DFT code, r²SCAN DFPT Γ-point phonons, permittivity and Born charges with their ground state (8 atoms, 225 k-points, 972-point k-mesh for the density and further k-points of its own for the field's response): 68 s on 16 vCPUs (AMD EPYC).", "pydefect, finite-size charge corrections, 18 runs: 2 to 3 s each on 4 vCPUs (AMD EPYC), summing to 40 s.", "Its runs, timed or not, include those on the perfect crystal, and the semilocal search for the defect's structures."]}}